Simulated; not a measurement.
{"formula": "LiVTe2", "space_group": "C2/m", "property": "orbital make-up of the electronic states", "method": {"name": "r²SCAN, with Löwdin's projections of the states", "program": "our DFT code", "known_error": "In our tests on 61 crystals, our DFT code and VASP agreed within 0.05 eV on a centre and 1 point on a share nine times in ten, but another choice of orbitals often changes a share by 10 to 60% of itself, and typically moves a centre by 0.1 eV, or by 0.3 for an early metal's d and 0.7 for a metal's p."}, "notes": ["Our DFT code projects the states on free atoms' orbitals, made orthogonal by Löwdin's method, and our own script averages over energy, so counts and shares are approximate.", "A shell's centre is the mean energy of the middle 80% of its filled states, over all its element's atoms, and its marks are the means around their 10% and 90% points. Its count includes its share of the bonds, so a formally empty shell has one too.", "Energies are from the Fermi level, and states are counted down to −17 eV. A shell may have gaps between its marks, so its centre is a mean and needn't be a level. Weight in a distant band can pull a mark far out, and the centre too.", "Densities of states are of both spins, and are converged to about 5%, except beside narrow peaks and in dips. Those at the Fermi level are averaged over about 0.1 eV, so beside a steep edge they take in its tail.", "The rest of the states lies in shells that aren't named, such as most elements' outer s, or in no orbital, as between the atoms. Most metals' empty p shells aren't projected on, so their neighbours' counts and shares take in part of that weight.", "These states are calculated without spin–orbit coupling, which would split Te 5p.", "The remaining notes are on the crystal's structure and ground state.", "r²SCAN can give a metal moments that are too large, or that the real one lacks, and can choose the wrong order."], "values": {"filled_shells": {"V 3d": {"electrons_per_atom": 3.8, "centre_eV": -1.52, "lower_mark_eV": -3.6, "upper_mark_eV": -0.4}, "Te 5s": {"electrons_per_atom": 1.8, "centre_eV": -11.08, "lower_mark_eV": -11.8, "upper_mark_eV": -9.5}, "Te 5p": {"electrons_per_atom": 4.7, "centre_eV": -2.71, "lower_mark_eV": -4.4, "upper_mark_eV": -1.0}}, "states_at_the_fermi_level_per_eV_per_atom": 0.31, "mean_states_per_eV_per_atom_in_ranges_from_the_fermi_level": {"−1.5 to 0 eV": 0.62, "−0.3 to 0 eV": 0.34, "0 to 0.3 eV": 0.29, "0 to 1.5 eV": 0.23}, "shares_at_the_fermi_level_percent": {"Te 5p": 52, "V 3d": 45, "the rest": 2}, "states_at_the_fermi_level_per_eV_per_atom_of_its_element": {"V 3d": 0.56, "Te 5s": 0.002, "Te 5p": 0.32}}, "structure": {"cell": {"a": 7.21, "b": 3.856, "c": 6.752, "beta": 90.08}, "sites": [["Li", "2a", 0, 0, 0], ["V", "2c", 0, 0, 0.5], ["Te", "4i", 0.3249, 0, 0.7311]], "relaxed_in": "r²SCAN", "starting_structure": "a calculated one from the Alexandria database"}, "ground_state": {"method": "r²SCAN", "program": "our DFT code", "energy_above_hull_meV_per_atom": 23, "magnetic_order": "ferromagnetic"}, "notes_on_the_results": {"notes": ["Within 1.5 eV of the Fermi level the density of states, per eV and atom and averaged over about 0.1 eV, is highest (1.12) at −0.75 eV. It stays above half of that from −0.93 to −0.43 eV. Unaveraged, it is under 0.002, as in a gap or a very light band, from about +0.63 to +0.88 eV.", "The remaining notes are on the crystal's structure and ground state.", "The crystal's relaxation began in space group P-3m1 with 4 atoms in the primitive cell, and didn't keep that symmetry."]}, "run_times": {"this_property": ["Our DFT code, r²SCAN single point with density of states (4 atoms, 600 k-points, 3,610-point k-mesh for the density of states, spin-polarised): 44 s on 16 vCPUs (Intel Xeon)."]}}